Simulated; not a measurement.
{"formula": "Ca3SbBO3", "space_group": "P6_3/mmc", "property": "phonon spectrum", "method": {"name": "harmonic phonons by finite displacements in r²SCAN", "program": "The DFT code for the forces and phonopy 4.13 for the interpolation, with our own scripts for the force constants and sums", "known_error": "In our tests of r²SCAN on insulators without moments, the highest optical frequency at Γ, without any longitudinal shift, was typically 1.3% from the measured one (91 crystals) and the entropy at 298 K 1.2% (62), with nine in ten within about 6 and 4%, but one soft polar mode was 30% too low."}, "notes": ["The force constants are from frozen waves at 4 distinct wavevectors, on a superlattice that is at least 10 Å across.", "The LO–TO splitting is from Born charges and ε∞ found by perturbation theory with r²SCAN.", "The optical frequencies at Γ are without the shift of the longitudinal modes.", "The sums over the modes are given whether or not the crystal survives to each temperature, and leave out anharmonicity and thermal expansion.", "An instability between the calculated wavevectors could be missed, as could a weak one to a uniform strain.", "The Debye temperature is that of a Debye spectrum with the same mean frequency, and can lie far from the usual one, which rests on the sound waves.", "The dispersion's lines are in the reciprocal axes of the conventional cell, and run from Γ up to the wave that doubles the primitive cell. A point with * is interpolated, which is least sure for the lowest branches, and can make a real mode imaginary. At ζ = 0 the longitudinal modes have their shift for that direction.", "The values leave out spin–orbit coupling.", "The remaining notes are on the crystal's structure and ground state.", "The gap in r²SCAN is typically 20 to 30% too narrow, by our tests.", "With spin–orbit coupling a gap in r²SCAN is usually too narrow, so it needn't be nearer the real one than the gap without."], "structure": {"cell": {"a": 5.132, "c": 12.781}, "sites": [["Ca", "2b", 0, 0, 0.25], ["Ca", "4f", "1/3", "2/3", 0.6135], ["Sb", "2a", 0, 0, 0], ["B", "2c", "1/3", "2/3", 0.25], ["O", "6h", 0.4879, 0.9758, 0.25]], "relaxed_in": "r²SCAN", "starting_structure": "a calculated one, made by putting other elements into a structure from the Materials Project or the Crystallography Open Database and relaxing it with the learned potential PET-OMat"}, "values": {"has_imaginary_modes": false, "highest_frequency_cm-1": 1338, "optical_frequencies_at_gamma_cm-1": [75, 75, 80, 80, 80, 80, 110, 110, 126, 127, 148, 176, 176, 178, 178, 178, 178, 179, 179, 213, 215, 237, 237, 242, 242, 245, 245, 249, 249, 262, 273, 280, 367, 593, 593, 595, 595, 722, 747, 975, 975, 1273, 1273, 1274, 1274], "highest_longitudinal_frequency_at_gamma_cm-1": 1314, "frequencies_at_zone_boundary_cm-1": {"A": [42, 42, 42, 42, 70, 70, 80, 80, 102, 102, 102, 102, 154, 154, 177, 177, 177, 177, 178, 178, 178, 178, 215, 215, 239, 239, 239, 239, 247, 247, 247, 247, 268, 268, 366, 366, 594, 594, 594, 594, 746, 746, 975, 975, 1274, 1274, 1274, 1274], "M": [76, 86, 86, 97, 104, 108, 119, 125, 126, 132, 135, 136, 142, 154, 157, 157, 170, 181, 211, 213, 220, 224, 230, 231, 231, 242, 244, 245, 249, 251, 262, 276, 307, 313, 328, 330, 584, 586, 612, 620, 721, 725, 953, 954, 1267, 1268, 1324, 1338], "L": [80, 80, 96, 96, 105, 105, 117, 117, 132, 132, 135, 135, 148, 148, 155, 155, 176, 176, 211, 211, 223, 223, 231, 231, 238, 238, 243, 243, 250, 250, 270, 270, 312, 312, 328, 328, 585, 585, 616, 616, 723, 723, 953, 953, 1268, 1268, 1330, 1330]}, "dispersion_cm-1": {"(ζ, 0, 0)": {"ζ = 0": [0, 0, 0, 75, 75, 80, 80, 80, 80, 110, 120, 126, 127, 148, 176, 176, 178, 178, 178, 179, 179, 191, 213, 215, 237, 242, 242, 245, 245, 249, 249, 262, 273, 280, 318, 367, 593, 595, 595, 596, 722, 747, 975, 975, 1273, 1274, 1274, 1314], "ζ = 1/4*": [55, 59, 79, 81, 88, 96, 110, 117, 129, 130, 134, 138, 146, 157, 158, 169, 169, 183, 185, 188, 191, 196, 220, 233, 235, 235, 243, 246, 249, 251, 255, 265, 290, 299, 324, 341, 589, 591, 603, 607, 723, 730, 963, 964, 1269, 1273, 1306, 1326], "ζ = 1/2": [76, 86, 86, 97, 104, 108, 119, 125, 126, 132, 135, 136, 142, 154, 157, 157, 170, 181, 211, 213, 220, 224, 230, 231, 231, 242, 244, 245, 249, 251, 262, 276, 307, 313, 328, 330, 584, 586, 612, 620, 721, 725, 953, 954, 1267, 1268, 1324, 1338]}, "(ζ, ζ, 0)": {"ζ = 0": [0, 0, 0, 75, 75, 80, 80, 80, 80, 110, 120, 126, 127, 148, 176, 176, 178, 178, 178, 179, 179, 191, 213, 215, 237, 242, 242, 245, 245, 249, 249, 262, 273, 280, 318, 367, 593, 595, 595, 596, 722, 747, 975, 975, 1273, 1274, 1274, 1314], "ζ = 1/3*": [91, 91, 93, 93, 97, 121, 124, 124, 138, 139, 145, 145, 147, 147, 166, 166, 177, 184, 184, 214, 224, 226, 226, 235, 238, 238, 253, 266, 266, 277, 277, 280, 285, 290, 313, 313, 595, 603, 603, 605, 722, 722, 951, 951, 1276, 1286, 1321, 1321], "ζ = 1/2": [76, 86, 86, 97, 104, 108, 119, 125, 126, 132, 135, 136, 142, 154, 157, 157, 170, 181, 211, 213, 220, 224, 230, 231, 231, 242, 244, 245, 249, 251, 262, 276, 307, 313, 328, 330, 584, 586, 612, 620, 721, 725, 953, 954, 1267, 1268, 1324, 1338]}, "(0, 0, ζ)": {"ζ = 0": [0, 0, 0, 75, 75, 80, 80, 80, 80, 110, 110, 126, 127, 157, 176, 176, 178, 178, 178, 178, 179, 179, 215, 219, 237, 237, 242, 242, 245, 245, 249, 249, 262, 273, 364, 367, 593, 593, 595, 595, 745, 747, 975, 975, 1273, 1273, 1274, 1274], "ζ = 1/4*": [21, 21, 36, 61, 61, 80, 80, 91, 91, 101, 108, 108, 144, 157, 176, 176, 178, 178, 178, 178, 178, 178, 215, 218, 237, 237, 241, 241, 246, 246, 248, 248, 264, 272, 365, 366, 593, 593, 595, 595, 746, 747, 975, 975, 1274, 1274, 1274, 1274], "ζ = 1/2": [42, 42, 42, 42, 70, 70, 80, 80, 102, 102, 102, 102, 154, 154, 177, 177, 177, 177, 178, 178, 178, 178, 215, 215, 239, 239, 239, 239, 247, 247, 247, 247, 268, 268, 366, 366, 594, 594, 594, 594, 746, 746, 975, 975, 1274, 1274, 1274, 1274]}}, "density_of_states": {"bin_width_cm-1": 100, "percent_of_modes": [10, 31, 27, 7, 0, 5, 4, 4, 0, 4, 0, 0, 5, 4]}, "mean_frequency_cm-1": 369, "mean_frequency_by_element_cm-1": {"Ca": 191, "Sb": 102, "B": 902, "O": 459}, "debye_temperature_of_the_mean_frequency_K": 708, "widest_gap_cm-1": 292, "branch_groups": [{"branches": 36, "range_cm-1": [0, 367], "kinetic_energy_percent": {"Ca": 50, "O": 30, "Sb": 17}}, {"branches": 4, "range_cm-1": [584, 620], "kinetic_energy_percent": {"O": 88, "B": 11}}, {"branches": 2, "range_cm-1": [721, 747], "kinetic_energy_percent": {"B": 76, "O": 24}}, {"branches": 2, "range_cm-1": [951, 975], "kinetic_energy_percent": {"O": 100}}, {"branches": 4, "range_cm-1": [1267, 1338], "kinetic_energy_percent": {"B": 73, "O": 27}}], "zero_point_energy_meV_per_atom": 68.7, "vibrational_free_energy_meV_per_atom": {"50 K": 68, "100 K": 66, "200 K": 54, "298 K": 33, "600 K": -65, "1000 K": -251}, "vibrational_entropy_J_per_K_mol_atoms": {"50 K": 1.7, "100 K": 6.8, "200 K": 16.4, "298 K": 23.6, "600 K": 38.3, "1000 K": 50.2}, "isochoric_heat_capacity_J_per_K_mol_atoms": {"50 K": 4.2, "100 K": 10.7, "200 K": 16.6, "298 K": 19.2, "600 K": 22.6, "1000 K": 23.9}, "isochoric_specific_heat_at_298_K_J_per_g_K": 0.51, "mean_on_site_force_constant_N_per_m": {"Ca": 97, "Sb": 82, "B": 629, "O": 302}, "rms_displacement_along_one_axis_at_298_K_Å": {"Ca": 0.09, "Sb": 0.087, "B": 0.077, "O": 0.098}, "rms_displacement_along_one_axis_at_0_K_Å": {"Ca": 0.05, "Sb": 0.039, "B": 0.053, "O": 0.061}, "rms_displacement_by_axis_at_298_K_Å": {"Ca": {"c": 0.087, "perpendicular to c": 0.092}, "Sb": {"c": 0.078, "perpendicular to c": 0.092}, "B": {"c": 0.088, "perpendicular to c": 0.07}, "O": {"c": 0.105, "perpendicular to c": 0.094}}}, "ground_state": {"method": "r²SCAN", "program": "dft", "energy_above_hull_meV_per_atom": 0, "magnetic_order": "none"}, "notes_on_the_results": {"notes": ["The zone's boundary is listed only where a wave doubles the cell. The softest mode there has 44% of its kinetic energy on Sb, 38% on Ca and 15% on O, and moves the atoms mostly perpendicular to c."]}, "run_times": {"this_property": ["r²SCAN single point (16 atoms, 144 k-points): 27 s on 4 vCPUs (AMD EPYC).", "r²SCAN single point, 31 runs: from 17 s (16 atoms, 144 k-points) to 57 s (32 atoms, 72 k-points) on 16 vCPUs (AMD EPYC), summing to 18 min.", "r²SCAN DFPT permittivity and Born charges with their ground state (16 atoms, 81 k-points, further k-points of its own for the field's response): 25 s on 16 vCPUs (AMD EPYC).", "phonopy, phonon spectrum and thermal properties from given force constants (16 atoms): 5 s on 4 vCPUs (Intel Xeon).", "phonopy, phonon density of states from given force constants (16 atoms): 3 s on 4 vCPUs (Intel Xeon).", "phonopy, phonon dispersion from given force constants (16 atoms): 1 s on 4 vCPUs (Intel Xeon).", "Together these used 4.9 vCPU-hours."]}}